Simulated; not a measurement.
{"formula": "Sr4Ta2O9", "space_group": "P6_3/m", "property": "point defect", "of": {"defect": "Sr on Ta's site"}, "method": {"name": "r²SCAN supercell at one k-point, searched from several starting structures in PBEsol, corrected for its size, and set against HSE06's band edges", "program": "VASP 6.6.1, with our DFT code for the band edges and the permittivity, and pydefect 0.10.1 for the correction"}, "notes": ["Charges from +3 to −3 were calculated, in a supercell of 90 atoms whose images lie 10.2 Å apart. There, at one mean-value k-point, away from Γ, VASP relaxed 28 defect structures with PBEsol, and then, with r²SCAN, the best at each charge that the defect held. A relaxation stops, often at its first step in the second functional, once it is predicted to gain under 4 meV more in the first or 8 meV in the second, and that gain is counted. One that runs out of steps may have up to 50 meV left. The size correction (after Kumagai and Oba) uses a static permittivity of 15 to 24 by axis.", "The band edges are HSE06's, by our DFT code, 5.9 eV apart. Aligned by the mean electrostatic potential, HSE06's valence-band top lies 0.75 eV below r²SCAN's, and its conduction-band bottom 0.26 eV above r²SCAN's, whose gap is 4.88 eV with the supercell's settings. These values leave out spin–orbit coupling, which narrows the ground state's gap by 0.03 eV. Unless it is said below, a deep level stays put while those edges move, so its depth changes by that edge's shift.", "This Sr has no valence electron left to give once the defect's charge is −3, so at −1 the further holes are on the host's atoms. Only the nearest neighbours are listed, so longer bonds may be left out.", "The remaining notes are on the crystal's structure and ground state.", "In a wide-gap oxide of Ti, V, Nb, Ta, Mo or W, the gap in r²SCAN is typically 0 to 15% below the measured edge of absorption, by our tests."], "caution": "Some of these results are doubtful; see the notes after them.", "structure": {"cell": {"a": 5.885, "c": 15.69}, "sites": [["Sr", "2a", 0, 0, 0.25], ["Sr", "2b", 0, 0, 0], ["Sr", "4f", "1/3", "2/3", 0.1375], ["Ta", "4f", "1/3", "2/3", 0.6548], ["O", "6h", 0.4495, 0.04, 0.25], ["O", "12i", 0.0823, 0.3506, 0.6029]], "relaxed_in": "r²SCAN", "starting_structure": "a calculated one from the Alexandria database"}, "values": {"stable_charges": null, "transition_levels": null, "formation_energy_with_fermi_level_at_valence_band_top_eV": null, "formation_energy_with_fermi_level_in_mid_gap_eV": null}, "ground_state": {"method": "r²SCAN", "program": "our DFT code", "energy_above_hull_meV_per_atom": 7, "magnetic_order": "none"}, "notes_on_the_results": {"notes": ["The defect's levels aren't settled, since at a charge of +3 and −1 a run didn't finish or didn't settle.", "The study goes on without counting those runs of the defect, so none of the numbers below is settled. As the Fermi level rises through the gap, the defect's charge goes from 0 to −1, then −2, then −3. (0/−1) lies 1.56 eV above the valence-band top and 4.33 eV below the conduction-band bottom. (−1/−2) isn't settled: it comes out 2.27 eV above the valence-band top and 3.62 eV below the conduction-band bottom, but would move towards the trapped hole's level by as much as that one is too deep. The crossing (−1/−3) doesn't depend on that, and lies 2.46 eV above the valence-band top. (−2/−3) lies 2.65 eV above the valence-band top and 3.24 eV below the conduction-band bottom: its hole traps itself on a single O (one with 4 Sr neighbours). That comes from the closed shell's own orbital, counted from the band edge, which avoids the self-interaction that spreads such a carrier. This level moves with that edge, so HSE06's shift is no part of its depth.", "At a charge of −3, it has 6 O at 2.29 to 2.59 Å, where Ta had 6 O at 1.89 to 2.15 Å, and one Sr atom has moved 1.3 Å towards the defect's site. At a charge of −1, it has 6 O at 2.25 to 2.57 Å, where Ta had 6 O at 1.89 to 2.15 Å, and lies 0.3 Å off the site, and 2 O atoms have moved 1.3 to 1.5 Å off their sites, and two O have formed a bond of 1.49 Å. At a charge of 0, with one unpaired electron and 76% of the atoms' spin on three O, it has 6 O at 2.25 to 2.51 Å, where Ta had 6 O at 1.89 to 2.15 Å, and lies 0.3 Å off the site, and one O atom has moved 1.9 Å off its site, and two O have formed a bond of 1.42 Å. At a charge of −2 the defect has the trapped hole. 76% of its orbital is on one O, with 8% on one Sr nearby. The O's 4 bonds to Sr, of 2.29 to 2.42 Å, lengthen by between 0.01 and 0.19 Å.", "Formation energy, not settled: 2.11 eV with the Fermi level in mid-gap (4.48 eV at the valence-band top and −6.72 eV at the conduction-band bottom), under the conditions of growth that favour the defect most, with chemical potentials, counted from the elements at 0 K, of −4.96 eV for Sr and −9.64 eV for Ta, in equilibrium with O₂ gas at 1000 K and 1 bar, solid Sr₆Ta₂O₁₁ (structure by analogy) and solid Sr₅Ta₄O₁₅ from the Materials Project. Under the conditions that favour it least, it costs 5.79 eV more. Where the energy is below zero, the defect would form until it had moved the Fermi level.", "At a charge of −2 the defect can capture an electron from the conduction-band bottom, which frees 3.24 eV. Its luminescence isn't settled, since its levels aren't, so these numbers are only for information. The atoms then move, by 5.9 amu^½ Å in mass-weighted distance, and give 1.01 eV to phonons, so the emission peaks at 2.23 eV. Of that relaxation, 0.24 eV is the correction for the cell's size, mostly for the ions' polarisation beyond it. The motion and its forces are only those within the cell. By the forces that set off that motion, the phonons' mean energy is 43 meV, and so the Huang–Rhys factor is 24. That makes the band 0.49 eV wide at half its height in the cold, and 0.60 eV at 300 K. The two states' parabolas cross 1.2 eV up, which is the classical barrier to capture without light. Any error in HSE06's gap passes into these energies.", "At a charge of +3, −1 and −3 at least one starting structure didn't settle, or rearranged the whole cell, and is left out. At a charge of +1, r²SCAN's own state would be stable. It is left out, since this method can't put a further hole's energy on the same footing as the trapped first one's, so the defect may well turn positive.", "These further numbers aren't settled. States at a charge of +2 and +1 aren't counted, since this method can't put a further, loosely held hole on the same footing as the trapped first one. If they are counted, then by r²SCAN's own states, at +3, +2, +1, 0, −1, −2 and −3, without the trapped one, (+2/+1) lies 0.77 eV above the valence-band top, and (+1/0) lies 1.38 eV above the valence-band top.", "The remaining notes are on the crystal's structure and ground state.", "The crystal lies 7 meV per atom above another structure of this formula, one from Alexandria in space group P2_1/c."], "on_the_method": {"known_error": "This sort of defect wasn't checked systematically, but donors' levels deeper than 0.1 eV were 0.4 eV from measured ones on average, and anion vacancies' 0.6 eV; formation energies were 0.5 eV off for Schottky and Frenkel pairs, nearly all in halides, and a like calculation of neutral oxygen vacancies was 0.8 eV off."}}, "run_times": {"this_property": ["Our DFT code, HSE06 single point with band energies (30 atoms, 32 k-points, bands at 2 k-points): 2.7 min on 16 vCPUs (AMD EPYC).", "Our DFT code, r²SCAN single point with band energies (30 atoms, 50 k-points, bands at 4 k-points): 17 s on 4 vCPUs (AMD EPYC).", "Our DFT code, r²SCAN DFPT Γ-point phonons, permittivity and Born charges with their ground state (30 atoms, 32 k-points, further k-points of its own for the field's response): 62 s on 16 vCPUs (AMD EPYC).", "pydefect, finite-size charge corrections, 32 runs: 2 to 7 s each on 4 vCPUs (AMD EPYC), summing to 98 s.", "Its runs, timed or not, include those on the perfect crystal, and any on an element, but not those behind its hull of competing phases."]}}